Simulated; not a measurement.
{"formula": "MnB2", "space_group": "P6/mmm", "property": "relaxed structure and ground state", "method": {"name": "AM05", "program": "VASP 6.6.1", "in_general": "The crystal is relaxed with density functional theory in VASP, a plane-wave PAW code, using AM05, a GGA functional, with spin. DFT starts from a learned potential's guess (PET-MAD or PET-OMat) where that lies near the starting structure, and from the starting structure too where the guess goes far. A few collinear magnetic orders are tried wherever a moment survives, and the relaxation keeps the starting symmetry unless such an order lowers it. All this is at 0 K, for perfectly ordered crystals, without zero-point energy, spin–orbit coupling, a Hubbard U or long-range dispersion forces. VASP gives the energies, forces and stresses, and our own optimiser moves the atoms and the cell, with the stress corrected for the finite cutoff."}, "structure": {"cell": {"a": 2.985, "c": 2.864}, "sites": [["Mn", "1a", 0, 0, 0], ["B", "2d", "1/3", "2/3", 0.5]], "relaxed_in": "AM05", "starting_structure": "a measured one from the Crystallography Open Database", "before_relaxation": {"space_group": "P6/mmm", "cell": {"a": 3.007, "c": 3.037}, "sites": [["Mn", "1a", 0, 0, 0], ["B", "2d", "1/3", "2/3", 0.5]]}}, "values": {"volume_Å3_per_atom": 7.37, "density_g_per_cm3": 5.75, "formation_energy_eV_per_atom": -0.356, "band_gap_eV": 0.0, "magnetic_order": "antiferromagnetic", "net_spin_moment_μB_per_formula_unit": 0.0, "largest_atomic_spin_moment_μB": 2.02}, "measured": ["Measured at an unlisted temperature: a = 3.007 Å and c = 3.037 Å (Acta Chemica Scandinavica, 1960; COD 9015638). The relaxed volume is 7.1% smaller."], "notes_on_the_results": {"notes": ["Relaxed MnB₂: space group P6/mmm, 3 atoms in the primitive cell, 7.37 Å³ per atom, 5.75 g/cm³", "Neighbours: Mn has 12 B at 2.24 Å and 8 Mn (2 at 2.86 and 6 at 2.99 Å). B has 3 B at 1.72 Å and 6 Mn at 2.24 Å.", "Formation energy: −0.356 eV per atom, from fcc Mn (space group Fm-3m, not its usual form) and α-rhombohedral B (space group R-3m).", "Magnetism: antiferromagnetic, with no net moment. Spins are opposed in all of the Mn–Mn pairs at 2.86 Å and in none at 2.99 Å. The spins form alternating (001) layers, 2.9 Å apart. The moments within atomic spheres, whose radii are about 0.4 of each atom's shortest bond and so grow with it, are Mn ±2.02 μB.", "This is the lowest state found from 13 collinear starts. On the structure relaxed from parallel spins, rougher runs with fewer k-points give the states these energies in meV per Mn, by the share of Mn–Mn pairs that are opposed: this order (all at 2.86 Å, none at 2.97 Å and none at 5.15 Å), −45; half at 2.86 Å, none at 2.97 Å and none at 5.15 Å, −1.4; parallel, 0; none at 2.86 Å, 1/3 at 2.97 Å and 2/3 at 5.15 Å (1.6 μB on Mn), +58. With each relaxed and with the full k-points, this state lies 52 meV per Mn below parallel spins. The list leaves out further states, from +140 up.", "Band gap (AM05): none, so it is a metal. Its electrons could fill whole bands, but these overlap the next by at least 0.91 eV. The density of states at the Fermi level, averaged over about 0.1 eV, is 0.18 per eV per atom."]}, "run_times": {"this_calculation": ["VASP, AM05 single point, 21 runs: from 9 s (3 atoms, 11×11×11 k-mesh, light settings) to 70 s (12 atoms, 396 k-points, spin-polarised, light settings) on 16 vCPUs, summing to 8.2 min.", "The learned potential PET-OMat, finite-difference Hessian to precondition DFT's relaxation, 5 runs: from 7 s (6 atoms) to 11 s (3 atoms) on 4 vCPUs, summing to 43 s.", "VASP, AM05 relaxation, 5 runs (spin-polarised): from 34 s (3 atoms, 10×10×10 k-mesh, 3 steps) to 2.1 min (6 atoms, 500 k-points, 5 steps) on 16 vCPUs, summing to 6.9 min.", "VASP, AM05 single point with band energies (6 atoms, 1,183 k-points, bands at 196 k-points, spin-polarised): 45 s on 16 vCPUs (AMD EPYC).", "Together these used 4.3 vCPU-hours."]}}